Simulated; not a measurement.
{"formula": "Nb8Ir", "space_group": "Fmmm", "property": "relaxed structure and formation energy", "method": {"name": "r²SCAN", "program": "dft", "known_error": "On alloys and other crystals with few anions or none in our tests, it missed measured formation enthalpies by 0.05 eV per atom and volumes by 1.5% on average. Its competing phases and elements may have used any of our builds. Put on one zero, their energies agreed within 0.13 meV per atom in nine of ten, but about one magnetic run in fifty ended in another state."}, "notes": ["A learned potential took the relaxation's first steps, and DFT finished it. No distortion of lower symmetry was looked for, except any that an order of spins or orbitals brings, so the crystal may be unstable against one.", "The values with spin–orbit coupling rest on a further run, with no atom moved. All the others leave it out.", "The hull is built from a list of measured and predicted phases of these elements, in the same method. Most of those were relaxed by a learned potential and then loosely by DFT, which in a few left the potential's cell as it was.", "In our tests the cohesive energies of 22 transition metals missed by 0.4 eV per atom on average, and a compound carries its elements' errors in proportion.", "The states at the Fermi level are averaged over about 0.1 eV.", "A label such as Nb1 counts that element's sites, in the structure's order.", "The formation energy is relative to bcc Nb and fcc Ir.", "Our list of phases has no other structure of this formula, so none was compared."], "values": {"formation_energy_eV_per_atom": -0.205, "energy_above_hull_meV_per_atom": 14, "cohesive_energy_eV_per_atom": 6.71, "band_gap_eV": 0.0, "states_at_fermi_level_per_eV_per_atom": 0.81, "unenhanced_sommerfeld_coefficient_mJ_per_K2_per_mol_of_atoms": 1.91, "density_g_per_cm3": 9.91, "volume_Å3_per_atom": 17.42, "magnetic_order": "none", "formation_energy_with_spin_orbit_eV_per_atom": -0.209, "band_gap_with_spin_orbit_eV": 0.0, "states_at_fermi_level_with_spin_orbit_per_eV_per_atom": 0.81, "dimensions_of_bonding": 3, "is_polar": false, "nearest_neighbours_Å": {"Nb–Nb": 2.78, "Nb–Ir": 2.8}, "neighbours": {"Nb1": "11 Nb (6 at 2.78 to 2.85 and 5 at 3.23 to 3.25 Å) and 3 Ir (2 at 2.82 and 1 at 3.30 Å)", "Nb2": "12 Nb (8 at 2.78 to 2.87 and 4 at 3.30 to 3.32 Å) and 2 Ir at 3.23 Å", "Nb3": "1 Ir at 2.80 Å and 13 Nb at 2.82 to 3.30 Å", "Ir": "14 Nb (8 at 2.80 to 2.82 and 6 at 3.23 to 3.30 Å)"}, "lowest_mixture_of_other_formulas": [{"formula": "Nb15Ir", "space_group": "Pm-3m", "share_of_atoms": 0.741, "formation_energy_eV_per_atom": -0.126, "structure_is_from": "our own calculations"}, {"formula": "Nb3Ir", "space_group": "Pm-3n", "share_of_atoms": 0.259, "formation_energy_eV_per_atom": -0.487, "structure_is_from": "the Materials Project"}], "energy_above_that_mixture_meV_per_atom": 14}, "structure": {"cell": {"a": 4.612, "b": 9.822, "c": 13.843}, "sites": [["Nb", "8h", 0, 0.3356, 0], ["Nb", "8i", 0, 0, 0.3364], ["Nb", "16m", 0, 0.1645, 0.1652], ["Ir", "4a", 0, 0, 0]], "relaxed_in": "r²SCAN", "before_relaxation": {"source": "a calculated one from the Alexandria database", "space_group": "Fmmm", "cell": {"a": 4.627, "b": 9.835, "c": 13.953}, "sites": [["Nb", "8h", 0, 0.3355, 0], ["Nb", "8i", 0, 0, 0.3364], ["Nb", "16m", 0, 0.1651, 0.1653], ["Ir", "4a", 0, 0, 0]]}}, "notes_on_the_results": {"notes": ["The relaxed crystal is itself among the listed phases, one from Alexandria.", "No lower state came from starting with parallel or opposed spins."]}, "run_times": {"relaxation_and_ground_state": ["The learned potential PET-MAD, first guess at the structure, which DFT may not use (9 atoms): 9 s on 4 vCPUs (AMD EPYC).", "r²SCAN single point, 13 runs (9 atoms): from 10 s (240 k-points, light settings) to 21 s (240 k-points, spin-polarised, light settings) on 4 vCPUs (AMD EPYC), summing to 3.7 min.", "r²SCAN single point, 7 runs (spin-polarised, light settings): from 8 s to 15 s (both of those: 18 atoms, 120 k-points) on 16 vCPUs (AMD EPYC), summing to 79 s.", "r²SCAN relaxation (9 atoms, 240 k-points, 6 steps): 12 s on 16 vCPUs (AMD EPYC).", "r²SCAN single point with band energies (9 atoms, 324 k-points, bands at 258 k-points): 11 s on 16 vCPUs (AMD EPYC).", "r²SCAN single point with density of states (9 atoms, 162 k-points, 1,296-point k-mesh for the density of states): 8 s on 16 vCPUs (AMD EPYC).", "r²SCAN+SOC single point with density of states (9 atoms, 162 k-points, 1,296-point k-mesh for the density of states): 30 s on 16 vCPUs (AMD EPYC).", "Together these used 53 vCPU-minutes."]}}